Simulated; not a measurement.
{"formula": "Th3As4", "space_group": "I-43d", "property": "vacancy", "of": {"defect": "Th vacancy", "charge": 0}, "method": {"name": "r²SCAN+rVV10 supercell, relaxed in a fixed cell", "program": "dft", "known_error": "In 25 pure metals the vacancy's energy was 0.3 eV from the measured one on average and up to 1.1 eV off, and five vacancies other than O's in compounds with a gap were 0.2 to 1.1 eV too low; no alloy or metallic compound was checked, and of magnetic compounds only two oxides, whose O vacancies were 0.3 and 0.9 eV too high."}, "notes": ["It is in a supercell of 70 atoms that repeats every 12.5 Å.", "In the compound the chemical potential of Th is at most its element's, and wherever it is lower, the vacancy costs less by as much.", "Only the neutral defect was calculated, though in a crystal with a gap a charged one may cost less.", "The values leave out spin–orbit coupling.", "The remaining notes are on the crystal's structure and ground state.", "With spin–orbit coupling a gap in r²SCAN+rVV10 is usually too narrow, so it needn't be nearer the real one than the gap without."], "caution": "The crystal's structure or ground state is in some doubt; see the notes after the results.", "structure": {"cell": {"a": 8.872}, "sites": [["Th", "12a", 0.375, 0, 0.25], ["As", "16c", 0.0782, 0.0782, 0.0782]], "relaxed_in": "r²SCAN+rVV10", "starting_structure": "a calculated one from the Materials Project"}, "values": {"formation_energy_with_its_atom_put_in_its_element_eV": 6.95, "the_same_with_no_atom_moved_eV": 7.36, "element_as": "fcc Th (space group Fm-3m)", "change_of_net_moment_muB": 0.0}, "ground_state": {"method": "r²SCAN+rVV10", "program": "dft", "energy_above_hull_meV_per_atom": 0, "magnetic_order": "none"}, "notes_on_the_results": {"notes": ["Relaxing moves the nearest atoms: 8 As by between 0.32 Å inwards and 0.08 Å outwards. The only distance that shortens by 0.4 Å or more, to under 3.6 Å, is As–As, from 3.35 to 2.57 Å.", "The crystal's gap in r²SCAN+rVV10 is 0.51 eV, and the vacancy leaves 2.0 empty states about 0.1 eV above the valence band.", "A learned potential (PET-OMat) gave DFT its first guess, and found no other low minimum by pushing the atoms around this vacancy. Eight further starting structures for DFT had a new bond or two between the vacancy's anions, or one anion moved into the empty site. One of the first kind gave the lowest form. Also relaxed: the same site from its first guess, at the same energy (its largest move is Th's 0.13 Å); the same site from a starting structure with an anion in the empty site, 0.05 eV higher (its largest move is As's 1.95 Å and its shortest new contact is As–As at 2.51 Å); the same site from a starting structure with an anion in the empty site, 0.67 eV higher (its largest move is As's 1.96 Å and its shortest new contact is As–As at 2.55 Å).", "The remaining notes are on the crystal's structure and ground state.", "At its size, the gap in r²SCAN+rVV10 is typically 20 to 40% too narrow, by our tests, and can be under half the real one."]}, "run_times": {"this_property": ["The learned potential PET-OMat, relaxations of a supercell with a vacancy (69 atoms, 1 defect position): 21 s on 16 vCPUs (Intel Xeon).", "r²SCAN+rVV10 relaxation in a fixed cell, 10 runs (2×2×2 k-mesh): from 1.7 min (69 atoms, 6 steps) to 4.5 min (69 atoms, 9 steps) on 16 vCPUs (Intel Xeon), summing to 30 min.", "r²SCAN+rVV10 single point, 22 runs (69 atoms): from 2.0 min (2×2×2 k-mesh) to 4.4 min (2×2×2 k-mesh, spin-polarised) on 16 vCPUs (Intel Xeon), summing to 70 min.", "r²SCAN+rVV10 single point (14 atoms, 40 k-points): 37 s on 4 vCPUs (Intel Xeon).", "Together these used 27 vCPU-hours.", "Its runs, timed or not, include those on the perfect crystal, but not any shared ones behind its element's energy."]}}